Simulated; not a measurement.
{"series": "Core levels after adsorption of O2 on metals with adsorbed O", "what_changes": "the metal, with its usual cover of O", "about": "These values are gathered from the members' own records, and the series may have further members that aren't given here. A pair of members is compared in the methods that have both. The methods disagree on it if two put it in opposite orders, each by more than any stated margin, and it's otherwise too close to tell if one is within that margin. Signs are counted likewise. A percentage is null where the mean size is within the margin. Agreement between methods doesn't show that they're right.", "quantities": [{"quantity": "O 1s binding energy from the Fermi level, in eV", "methods_and_checks": ["Plane-wave PAW DFT in VASP 6.6.1, as the difference of total energies with and without a core hole, corrected on a surface for the hole's periodic images. Each functional takes the same structure, which r²SCAN+rVV10 in our DFT code relaxed, mostly from a learned potential's proposal. Each element's binding energies are tied to one measured line, so the functionals' agreement on their size shows little, and it's their changes between members that test them. The runs have a frozen core, and on our test molecules r²SCAN's 2p shifts of Al, Si, P and S were on average 6 to 7% larger than all-electron PySCF's, by up to 0.6 eV, and some metals' were off by as large a share or more. A small shift whose initial- and final-state parts nearly cancel can be off by a larger one. A member with unlike atoms of an element gives the sort that its note names. Unless the quantity names an element, that atom can be of another element from one member to the next, as the one that binds comes first. Outside metals each face has its own zero, its vacuum level, so a change of binding energy between faces includes that of their potentials, and spectra wouldn't show it as it stands. Members can differ in their site and coverage, and their own records have the known errors."], "members": [{"member": "Ru(0001), with a quarter layer of O in hcp hollows (2×2)", "note": "1s of O in O2, bonded to O, and to 2 Ru of the surface", "r²SCAN": 531.12, "RPBE": 531.24, "PBEsol": 531.45}, {"member": "Ir(111), with a quarter layer of O in fcc hollows (2×2)", "note": "1s of O in O2, bonded to O, and to 2 Ir of the surface", "r²SCAN": 531.25, "RPBE": 531.37, "PBEsol": 531.58}], "agreement": {"margin": 0.1, "all methods": {"on_each_member's_sign": {"agree": 2, "disagree": 0}, "on_each_pair's_order": {"agree": 1, "disagree": 0}}, "RPBE against r²SCAN": {"on_each_member's_sign": {"agree": 2, "disagree": 0}, "on_each_pair's_order": {"agree": 1, "disagree": 0}, "mean_difference": 0.12, "mean_absolute_difference_as_percent_of_the_mean_size": 0.0, "mean_absolute_difference_in_changes_between_members_as_percent_of_their_mean_size": 0.0}, "PBEsol against r²SCAN": {"on_each_member's_sign": {"agree": 2, "disagree": 0}, "on_each_pair's_order": {"agree": 1, "disagree": 0}, "mean_difference": 0.33, "mean_absolute_difference_as_percent_of_the_mean_size": 0.1, "mean_absolute_difference_in_changes_between_members_as_percent_of_their_mean_size": 0.0}}}, {"quantity": "shift from the substrate's own line, of a surface atom that the species has changed, in eV", "methods_and_checks": ["Plane-wave PAW DFT in VASP 6.6.1, as the difference of total energies with and without a core hole, corrected on a surface for the hole's periodic images. Each functional takes the same structure, which r²SCAN+rVV10 in our DFT code relaxed, mostly from a learned potential's proposal. Each element's binding energies are tied to one measured line, so the functionals' agreement on their size shows little, and it's their changes between members that test them. The runs have a frozen core, and on our test molecules r²SCAN's 2p shifts of Al, Si, P and S were on average 6 to 7% larger than all-electron PySCF's, by up to 0.6 eV, and some metals' were off by as large a share or more. A small shift whose initial- and final-state parts nearly cancel can be off by a larger one. A member with unlike atoms of an element gives the sort that its note names. Unless the quantity names an element, that atom can be of another element from one member to the next, as the one that binds comes first. Outside metals each face has its own zero, its vacuum level, so a change of binding energy between faces includes that of their potentials, and spectra wouldn't show it as it stands. Members can differ in their site and coverage, and their own records have the known errors."], "members": [{"member": "Ru(0001), with a quarter layer of O in hcp hollows (2×2)", "note": "3d5/2 of surface Ru bonded to 9 Ru, and to O of the species", "r²SCAN": -0.2, "RPBE": -0.18, "PBEsol": -0.17}, {"member": "Ir(111), with a quarter layer of O in fcc hollows (2×2)", "note": "4f7/2 of surface Ir bonded to 9 Ir, and to O of the species", "r²SCAN": -0.22, "RPBE": -0.21, "PBEsol": -0.19}], "agreement": {"margin": 0.1, "all methods": {"on_each_member's_sign": {"agree": 2, "disagree": 0}, "on_each_pair's_order": {"agree": 0, "disagree": 0, "too_close_to_tell": 1}}, "RPBE against r²SCAN": {"on_each_member's_sign": {"agree": 2, "disagree": 0}, "on_each_pair's_order": {"agree": 0, "disagree": 0, "too_close_to_tell": 1}, "mean_difference": 0.015, "mean_absolute_difference_as_percent_of_the_mean_size": 7.1, "mean_absolute_difference_in_changes_between_members_as_percent_of_their_mean_size": null}, "PBEsol against r²SCAN": {"on_each_member's_sign": {"agree": 2, "disagree": 0}, "on_each_pair's_order": {"agree": 0, "disagree": 0, "too_close_to_tell": 1}, "mean_difference": 0.03, "mean_absolute_difference_as_percent_of_the_mean_size": 14.3, "mean_absolute_difference_in_changes_between_members_as_percent_of_their_mean_size": null}}}]}